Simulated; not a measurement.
{"formula": "YCuF5", "space_group": "C2/c", "property": "relaxed structure and formation energy", "method": {"name": "r²SCAN", "program": "dft", "known_error": "On oxides and halides in our tests, it missed measured formation enthalpies by 0.07 eV per atom and volumes by 1% on average. Its competing phases and elements may have used any of our builds. Put on one zero, their energies agreed within 0.13 meV per atom in nine of ten, but about one magnetic run in fifty ended in another state."}, "notes": ["A learned potential took the relaxation's first steps, and DFT finished it. No distortion of lower symmetry was looked for, except any that an order of spins or orbitals brings, so the crystal may be unstable against one.", "The hull is built from a list of measured and predicted phases of these elements, in the same method. Most of those were relaxed by a learned potential and then loosely by DFT, which in a few left the potential's cell as it was.", "In our tests the cohesive energies of 22 transition metals missed by 0.4 eV per atom on average, and a compound carries its elements' errors in proportion.", "A label such as F1 counts that element's sites, in the structure's order.", "The formation energy is relative to hcp Y (ferromagnetic in r²SCAN, unlike the real metal; the moments lower that metal by about 40 meV per Y atom), fcc Cu and F₂ molecules.", "r²SCAN can choose the wrong magnetic order, or give one to a crystal that really has none."], "caution": "Some of these results are doubtful; see the notes after them.", "values": {"formation_energy_eV_per_atom": -3.288, "energy_above_hull_meV_per_atom": 61, "cohesive_energy_eV_per_atom": 5.06, "band_gap_eV": 1.63, "gap_is_direct": false, "least_direct_gap_eV": 1.66, "density_g_per_cm3": 4.07, "volume_Å3_per_atom": 14.43, "magnetic_order": "antiferromagnetic", "kind_of_order_is_decided_in_this_method": true, "net_moment_μB_per_formula_unit": 0.0, "dimensions_of_bonding": 3, "is_polar": false, "nearest_neighbours_Å": {"Cu–F": 1.87, "Y–F": 2.16}, "neighbours": {"Y": "7 F at 2.16 to 2.30 Å [YF₇ pentagonal bipyramid]", "Cu": "6 F (2 at 1.87, 2 at 1.97 and 2 at 2.30 Å) [CuF₆ octahedron, uneven bonds, angles 75 to 105°]", "F1": "2 Cu at 1.97 Å (133° apart) and 1 Y at 2.30 Å", "F2": "2 Y at 2.22 and 2.27 Å and 1 Cu at 2.30 Å", "F3": "1 Cu at 1.87 Å and 1 Y at 2.16 Å"}, "shortest_distances_of_other_pairs_Å": {"Y–Cu": 3.57, "Cu–Cu": 3.61, "Y–Y": 3.7}, "lowest_mixture_of_other_formulas": [{"formula": "YF3", "space_group": "Pnma", "share_of_atoms": 0.571, "formation_energy_eV_per_atom": -4.486, "structure_is_from": "the Materials Project"}, {"formula": "CuF2", "space_group": "P2_1/c", "share_of_atoms": 0.429, "formation_energy_eV_per_atom": -1.833, "structure_is_from": "the Materials Project"}], "energy_above_that_mixture_meV_per_atom": 61}, "structure": {"cell": {"a": 8.7, "b": 7.006, "c": 7.213, "beta": 113.21}, "sites": [["Y", "4e", 0, 0.4404, 0.25], ["Cu", "4a", 0, 0, 0], ["F", "4e", 0, 0.1115, 0.25], ["F", "8f", 0.0156, 0.3244, 0.9635], ["F", "8f", 0.2305, 0.0389, 0.6238]], "relaxed_in": "r²SCAN", "before_relaxation": {"source": "a calculated one from the Alexandria database", "space_group": "C2/c", "cell": {"a": 8.772, "b": 7.163, "c": 7.273, "beta": 112.92}, "sites": [["Y", "4e", 0, 0.4411, 0.25], ["Cu", "4a", 0, 0, 0], ["F", "4e", 0, 0.1148, 0.25], ["F", "8f", 0.0152, 0.3268, 0.9633], ["F", "8f", 0.2306, 0.0398, 0.6248]]}}, "notes_on_the_results": {"notes": ["Through its 7 F, Y shares edges with 2 Y and 2 Cu, and corners with 4 Cu. Through its 6 F, Cu shares edges with 2 Y, and corners with 4 Y and 2 Cu (Cu–F–Cu 133°).", "Another structure of this formula, one from the Materials Project in space group Immm, lies 166 meV per atom above the crystal.", "The band gap is indirect, from the zone-boundary point k = (0.5, 0.5, 0) to a point near k = (0.67, 0, −0.33). The least direct gap lies at the zone-boundary point k = (0.5, 0.5, 0). Here k is in the reciprocal axes of the conventional cell.", "Without a U, the gap in r²SCAN of a compound with moments on an open d shell can be several times too narrow."]}, "run_times": {"relaxation_and_ground_state": ["The learned potential PET-MAD, first guess at the structure, which DFT may not use (14 atoms): 17 s on 4 vCPUs (AMD EPYC).", "r²SCAN single point, 6 runs (14 atoms): from 9 s (48 k-points, light settings) to 15 s (4×4×4 k-mesh, spin-polarised, light settings) on 4 vCPUs (AMD EPYC), summing to 77 s.", "r²SCAN single point, 10 runs (spin-polarised): from 7 s (28 atoms, 24 k-points, light settings) to 23 s (56 atoms, 12 k-points, light settings) on 16 vCPUs (AMD EPYC), summing to 2.4 min.", "r²SCAN relaxation, 2 runs (14 atoms, spin-polarised): 11 s (48 k-points, 7 steps) and 38 s (243 k-points, 5 steps) on 16 vCPUs (AMD EPYC).", "r²SCAN single point with band energies, 2 runs (14 atoms, 243 k-points, spin-polarised): 28 s (bands at 104 k-points) and 46 s (bands at 191 k-points) on 16 vCPUs (AMD EPYC).", "Together these used 77 vCPU-minutes."]}}